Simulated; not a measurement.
{"title": "A matched pair for the selective deposition of TiN: TiBr₄, with SiMe₃(NMe₂) as the inhibitor, on TiN(100) and on SiO₂", "precursor": "TiBr₄ [titanium tetrabromide]", "inhibitor": "SiMe₃(NMe₂) [(dimethylamino)trimethylsilane]", "co-reactant": "NH₃ [ammonia]", "series": ["Selective deposition: TiBr₄ [titanium tetrabromide], after SiMe₃(NMe₂) [(dimethylamino)trimethylsilane], on two surfaces. The first is each member in turn, and the second is amorphous SiO₂ with 4.1 OH per nm²", "Selective deposition: each precursor, after SiMe₃(NMe₂) [(dimethylamino)trimethylsilane], on two surfaces. The first is bare TiN(100), and the second is amorphous SiO₂ with 4.1 OH per nm²"], "method": "Plane-wave PAW DFT, on periodic slabs. Learned potentials quenched any glass and proposed the poses and paths, and r²SCAN+rVV10 refined the lowest, so it gives the structures, bond lengths and charges. The other functionals' energies are single points on those structures, with hybrids only where the slab has a gap. A lower pose or path may exist, and only a few sorts of first reaction were searched. On a layer those were up to three sorts at what is left of the surface, and one attack on the inhibitor.", "known_errors": "Such calculations failed our test of whether they predict a measured selectivity. A kinetic rule, which we fixed beforehand, turned their energies into a call of growth on one surface, on the other, or with no selectivity. It was right for 22 of 50 published cases (44%), where always saying “no selectivity” is right for 25. Of the 25 selective cases it got 6 and had 3 backwards, and it called 9 of the other 25 selective. Where all the functionals agreed it was right for 19 of 38. On 24 further cases it got 11, as does that same guess. This tests the slabs, the energies and that rule together, and says nothing of any one energy's accuracy. The simpler comparisons of rates that are given here weren't tested themselves, and neither they nor the methods' agreement should be read as a forecast of whether or where a film grows. Each surface is one small, ideal patch, which is taken to stay as it is. A rate is that of the most reactive site that was found, however scarce, so a face with few such sites can seem as reactive as one with many. Steps, grain boundaries, dirt, later reactions, the precursor's decomposition in the gas and the growth of nuclei are left out, so a ratio of first steps' rates isn't a film's selectivity. This method's transition states missed our check against measurements: r²SCAN+rVV10 put 18 of 19, mostly of small molecules on silicon and metals, lower against the gas than experiments do, and was off by 0.38 eV on average (76% of their mean size, or 3.7 decades in a rate at 250 °C), and rev-vdW-DF2 by 0.30 eV (59%). A second check judged r²SCAN+rVV10's mean errors by pass marks that we fixed beforehand. Its measurements are mostly of small molecules, and its desorptions mostly of weakly bound ones, near 200 K. The 55 free-energy barriers to desorption from metals were 22% off, mostly too high, which passes, but is no better than guessing one value for all (rev-vdW-DF2 was 30% off, mostly too low, and misses). Without Au and Ag r²SCAN+rVV10's error is 32%, which would miss. The 31 on bare oxides and graphite were 18% off, which passes (rev-vdW-DF2 was 29% off, and misses). The 20 prefactors of desorption were 1.5 decades off, mostly too high, which only just passes, but is no better than guessing one value for all. The 16 free-energy barriers to a first reaction on metals were 26% off, mostly too low, which misses (rev-vdW-DF2 was 26% off, mostly too low, and misses). The 14 free-energy barriers to a layer's decomposition on metals were 51% off, mostly too high, which misses, and is no better than guessing one value for all (rev-vdW-DF2 was 50% off, and misses). The worst was four times too high, in a perfect layer that left its fragments no free site, and 3 more layers gave no value. The 10 chances that a precursor reacts at a collision were 4.2 decades off, too high in 8, which misses, and is no better than guessing one value for all (rev-vdW-DF2 was 4.0 decades off, too high in 8, and misses). About half of those references are our estimates from the dose that saturates a face, whereas the calculation is for its best site. The 12 chances that H₂ or CH₄ reacts at a collision with a metal were 1.6 decades off, too high in 12, which passes (rev-vdW-DF2 was 1.0 decades off, too high in 10, and passes). The 43 full layers' densities were 27% off, which misses. On metals the outcome was right for 42 of 43 molecules that react on heating, and 18 of 27 that leave whole, which misses. Another 5 of its slowest cases hadn't ended. No rate was checked for a precursor of Mo, Ru or Hf, on a native oxide, or for any precursor on a layer. The SiO₂ slab isn't in its lowest form. The values here count from the slab as it was prepared, unless they say otherwise.", "definitions": "Energies are electronic ones, in eV, with no zero-point term. A binding energy, a top and a reaction energy count from the surface and the molecule apart, and are negative where they lie lower. A reaction's top is its highest saddle, or what stands in for one, and its products may lie higher still. Its barrier is that top above the whole molecule's bound state, as it's given. No barrier was searched between that state and the gas or a path's start, so the desorption barrier is taken as the binding's size. A reaction's values are those of the site where its path was followed, and its product may lie lower at another. A table of the fastest reaction's rates takes each method's own fastest at each temperature. But on a layer each reaction's way in from the gas was followed too, and gives the top where it's the harder step. A layer's loss counts from the intact layer, with any co-reactant apart. It's that of one of the better-held molecules, so a weaker one may go sooner, and the last ones later. A method that has no value for it is given r²SCAN+rVV10's in the fates. Those and the uptakes are a freshly dosed layer's, before any co-reactant. A star marks what is bound to the surface, and ·H a molecule or ligand that has taken up a hydrogen.", "rates": {"about": "Rates are by transition-state theory, from each named method's energies on r²SCAN+rVV10's structures, with a value for each temperature. The spread is the range of the methods' logarithms. rev-vdW-DF2 and optB88-vdW are close kin, so their agreement shows little. Gases are ideal, with their translation, rigid rotation, symmetry number and spin. Calculated vibrations are r²SCAN+rVV10's harmonic ones, of the whole molecule and of the surface's light atoms that it engages. A small imaginary one counts as real, and any under 50 cm⁻¹ is raised to that. Vibrations from the clean face are r²SCAN+rVV10's harmonic ones for the same sort of state without the inhibitor, so they leave out any entropy that crowding takes. Estimated vibrations come from a rule of ours, which turns a gas's rigid motions into soft vibrations and is fitted to calculated ones, so their prefactors are only typical ones. On 919 calculated states, most of them outside that fit, it misses the free energy's thermal part by 12% on average (about 13-fold in a rate at 280 °C), and by far more with bulky ligands, so it's shifted to match a like calculated state where there is one. Every site is taken to cover 0.2 nm², to match the calculated one, to ignore its neighbours and to trap each molecule that strikes it while it's empty. Desorption follows from that by detailed balance. “At once” marks a constant over kT/h, about 10¹³ s⁻¹, where this theory fails and no spread is given. A reaction's rate is how fast an unreacted site is converted for good, if that were its only reaction. A product can fall back until its by-product leaves, or until a further step uses it up, which is assumed to take a second. Only the time that a site spends unreacted is counted, so a rate can exceed that step's. A layer's group that leaves as a molecule counts as lost only once it's in the gas. An H atom that splits off an arriving molecule on a metal is assumed not to return. The rate includes the wait for a molecule, so it can't exceed the collisions, and methods that all reach that limit may still differ on the barrier. Tunnelling, other conformers and a weakly bound molecule's free gliding are left out, so the spread isn't the whole error. These are single steps on an ideal face, and not rates of growth.", "celsius": [250, 400, 550], "pressures_Pa": {"precursor": 10, "inhibitor": 100, "co-reactant": 100}}, "surfaces": {"TiN(100)": {"is": "bare TiN(100)", "work_function_eV": {"r²SCAN+rVV10": 2.79}}, "SiO₂": {"is": "amorphous SiO₂ with 4.1 OH per nm²", "note": "This is one patch of 1.5 nm² of one glass, whose sites differ from each other and from other patches'. It has strained small rings, and hollows about 5 Å deep.", "its_form_here": "These are the values of another form of the surface, 0.02 eV below the prepared one in r²SCAN+rVV10, to which it relaxed once a molecule was taken off.", "slab's_band_edges_from_the_vacuum_eV": {"r²SCAN+rVV10": {"highest_filled": -7.92, "lowest_empty": -1.74}, "HSE06-D3(BJ)": {"highest_filled": -8.86, "lowest_empty": -1.55}}}}, "precursor_on_the_clean_surfaces": {"TiN(100)": {"cell": "1.16 nm², 104 atoms before the gas, 3×3 k-points and 510 eV", "whole_molecule": {"held_by": "1 bond between its Ti and the face's N and 4 bonds between its Br and the face's Ti", "shortest_distances_Å": {"its Ti to the face's N": 1.96, "its Br to the face's Ti": 2.66}, "its_most_stretched_bond": "Ti–Br, by 9%", "bader_charge_of_the_bound_molecule_e": -0.92, "binding_energy_eV": {"r²SCAN+rVV10": -4.35, "rev-vdW-DF2": -3.79, "optB88-vdW": -3.95, "spread": "0.56 eV (13%)"}, "vibrations": "calculated", "desorption": {"log10_prefactor_per_second_at_400_C": 18.0, "log10_rate_constant_per_second": {"r²SCAN+rVV10": [-22.5, -13.5, -7.7], "rev-vdW-DF2": [-17.1, -9.3, -4.3], "optB88-vdW": [-18.7, -10.5, -5.3], "spread": [5.4, 4.2, 3.4]}}}, "fastest_reaction_by_r²SCAN+rVV10_at_400_C": {"equation": "TiBr₄ → TiBr₃* + Br*", "doubts": ["Some of these results are doubtful; see the notes after them."], "sort": "scission of its Ti–Br bond", "lengths_at_its_top_Å": {"Ti–Br, parting": 3.96}, "bader_charge_of_the_gas's_atoms_at_its_end_e": -1.05, "barrier_eV": {"r²SCAN+rVV10": 0.98, "rev-vdW-DF2": 0.99, "optB88-vdW": 0.96, "spread": "0.03 eV (3%)"}, "top_eV": {"r²SCAN+rVV10": -3.37, "rev-vdW-DF2": -2.8, "optB88-vdW": -2.99, "spread": "0.57 eV (17%)"}, "reaction_energy_eV": {"r²SCAN+rVV10": -3.52, "rev-vdW-DF2": -2.87, "optB88-vdW": -3.08, "spread": "0.65 eV (18%)"}, "vibrations": "calculated", "log10_prefactor_per_second_at_400_C": 13.3, "notes_on_the_results": {"doubts": ["By r²SCAN+rVV10 at 400 °C its product mostly falls back, so its rate rests on the assumed further step, and would be higher if that is quicker."]}}, "log10_rate_of_the_fastest_reaction_per_site_per_second": {"r²SCAN+rVV10": [-6.8, -5.0, -3.8], "rev-vdW-DF2": [-7.6, -5.6, -4.4], "optB88-vdW": [-7.2, -5.3, -4.1], "spread": [0.8, 0.6, 0.6]}}}, "inhibitor_on_the_clean_surfaces": {"TiN(100)": {"cell": "1.16 nm², 104 atoms before the gas, 3×3 k-points and 510 eV", "whole_molecule": {"held_by": "1 bond between its N and the face's Ti", "shortest_distances_Å": {"its N to the face's Ti": 2.53}, "its_most_stretched_bond": "Si–N, by 3%", "bader_charge_of_the_bound_molecule_e": -0.07, "binding_energy_eV": {"r²SCAN+rVV10": -1.21, "rev-vdW-DF2": -0.98, "optB88-vdW": -1.16, "spread": "0.23 eV (19%)"}, "vibrations": "calculated", "desorption": {"log10_prefactor_per_second_at_400_C": 19.1, "log10_rate_constant_per_second": {"r²SCAN+rVV10": [8.7, 11.0, 12.5], "rev-vdW-DF2": [10.9, 12.7, "at once"], "optB88-vdW": [9.2, 11.4, 12.8], "spread": [2.2, 1.7, null]}}}, "fastest_reaction_by_r²SCAN+rVV10_at_400_C": {"equation": "SiMe₃(NMe₂) → C₅H₁₄NSi* + H*, by C–H scission, on the face's metal atoms", "doubts": ["Some of these results are doubtful; see the notes after them."], "sort": "scission of one of its C–H bonds on the face's metal atoms", "lengths_at_its_top_Å": {"C–H, parting": 1.67}, "bader_charge_of_the_gas's_atoms_at_its_end_e": -1.1, "barrier_eV": {"r²SCAN+rVV10": 1.55, "rev-vdW-DF2": 1.55, "optB88-vdW": 1.56, "spread": "0.01 eV (1%)"}, "top_eV": {"r²SCAN+rVV10": 0.33, "rev-vdW-DF2": 0.57, "optB88-vdW": 0.41, "spread": "0.24 eV (73%)"}, "vibrations": "calculated", "log10_prefactor_per_second_at_400_C": 12.4, "notes_on_the_results": {"doubts": ["By r²SCAN+rVV10 at 400 °C its H could return within a second, so its rate holds only if that H is carried off."]}}, "log10_rate_of_the_fastest_reaction_per_site_per_second": {"r²SCAN+rVV10": [-4.5, -3.9, -3.4], "rev-vdW-DF2": [-6.7, -5.6, -4.9], "optB88-vdW": [-5.1, -4.4, -3.9], "spread": [2.2, 1.7, 1.5]}, "other_reactions": [{"equation": "SiMe₃(NMe₂) → C₅H₁₄NSi* + H*, by C–H scission, with the H going to the face's N", "r²SCAN+rVV10": {"top_eV": -0.11}, "notes_on_the_results": {"doubts": ["At 400 °C its product mostly falls back."]}}, {"equation": "SiMe₃(NMe₂) → SiMe₃* + NMe₂*", "r²SCAN+rVV10": {"top_eV": 0.04}, "notes_on_the_results": {"doubts": ["At 400 °C its product mostly falls back."]}}]}, "SiO₂": {"cell": "1.45 nm², 101 atoms before the gas, 1×1 k-points and 540 eV", "whole_molecule": {"shortest_distances_Å": {"its N to the face's H": 1.61}, "its_most_stretched_bond": "Si–N, by 3%", "bader_charge_of_the_bound_molecule_e": 0.12, "binding_energy_eV": {"r²SCAN+rVV10": -1.08, "rev-vdW-DF2": -1.06, "optB88-vdW": -1.3, "HSE06-D3(BJ)": -1.18, "ωB97M-V": -1.06, "spread": "0.24 eV (22%)"}, "vibrations": "calculated", "desorption": {"log10_prefactor_per_second_at_400_C": 18.2, "log10_rate_constant_per_second": {"r²SCAN+rVV10": [8.8, 10.9, 12.2], "rev-vdW-DF2": [9.0, 11.1, 12.4], "optB88-vdW": [6.7, 9.3, 10.9], "HSE06-D3(BJ)": [7.9, 10.2, 11.7], "ωB97M-V": [9.1, 11.1, 12.4], "spread": [2.4, 1.8, 1.5]}}}, "fastest_reaction_by_r²SCAN+rVV10_at_400_C": {"equation": "O–H* + SiMe₃(NMe₂) → O–SiMe₃* + HNMe₂", "doubts": ["Some of these results are doubtful; see the notes after them."], "sort": "exchange of its NMe₂ with the face's O–H", "lengths_at_its_top_Å": {"O–H, parting": 2.16, "H–N, forming": 1.02, "Si–O, forming": 1.93}, "barrier_eV": {"r²SCAN+rVV10": 0.45, "rev-vdW-DF2": 0.48, "optB88-vdW": 0.43, "HSE06-D3(BJ)": 0.54, "ωB97M-V": 0.38, "spread": "0.16 eV (36%)"}, "top_eV": {"r²SCAN+rVV10": -0.64, "rev-vdW-DF2": -0.59, "optB88-vdW": -0.87, "HSE06-D3(BJ)": -0.64, "ωB97M-V": -0.68, "spread": "0.28 eV (44%)"}, "reaction_energy_with_the_by_product_in_the_gas_eV": {"r²SCAN+rVV10": -0.99, "rev-vdW-DF2": -0.92, "optB88-vdW": -1.02, "HSE06-D3(BJ)": -1.01, "ωB97M-V": -1.0, "spread": "0.10 eV (10%)"}, "desorption_barrier_of_the_by_product_eV": {"r²SCAN+rVV10": 0.51, "rev-vdW-DF2": 0.47, "optB88-vdW": 0.66, "HSE06-D3(BJ)": 0.54, "ωB97M-V": 0.54, "spread": "0.19 eV (37%)"}, "vibrations": "calculated", "log10_prefactor_per_second_at_400_C": 12.1, "notes_on_the_results": {"doubts": ["An approximate top stands in for its transition state, so its rate is rough.", "Its top is a saddle that a separate search of ours found, and wasn't converged again here."]}}, "log10_rate_of_the_fastest_reaction_per_site_per_second": {"r²SCAN+rVV10": [3.3, 2.4, 1.7], "rev-vdW-DF2": [2.8, 2.0, 1.4], "optB88-vdW": [5.1, 4.1, 3.2], "HSE06-D3(BJ)": [3.3, 2.3, 1.7], "ωB97M-V": [3.7, 2.6, 2.0], "spread": [2.3, 2.1, 1.8]}}}, "inhibitor_layers": {"TiN(100)": {"form": "a layer of SiC₅H₁₄N from SiMe₃(NMe₂), held by C–Ti and N–Ti bonds (SiMe₃(NMe₂) → SiC₅H₁₄N* + ½ H₂)", "doubts": ["Some of these results are doubtful; see the notes after them."], "molecules_in_the_cell": 4, "molecules_per_nm2": 2.2, "height_Å": 5.5, "bonds_to_the_face": {"C–Ti": {"for_each_molecule": 1.0, "mean_Å": 2.22}, "N–Ti": {"for_each_molecule": 1.0, "mean_Å": 2.41}}, "share_of_the_face_hidden_from_above": 0.92, "widest_opening_from_above_Å": 1.5, "widest_opening_with_one_missing_Å": 5.3, "energy_of_adding_the_first_eV": {"r²SCAN+rVV10": -0.99, "rev-vdW-DF2": -0.67, "optB88-vdW": -0.88, "spread": "0.32 eV (32%)"}, "notes_on_the_results": {"doubts": ["By r²SCAN+rVV10 this form wouldn't be taken up in 100 s at 100 Pa and then stay for a second, between 100 and 300 °C, so the layer may not form.", "The program warned of the cell with 1 molecule (density in vacuum).", "The program warned of the cell with 2 molecules (density in vacuum).", "The program warned of the cell with 3 molecules (density in vacuum).", "The program warned of the cell with 4 molecules (density in vacuum).", "The program warned of the cell with 5 molecules (density in vacuum).", "The program warned of the layer with a hole (density in vacuum)."]}}, "SiO₂": {"form": "a layer of SiC₃H₉ from SiMe₃(NMe₂), held by Si–O bonds, in place of some of the face's H (SiMe₃(NMe₂) + H* → SiC₃H₉* + C₂H₇N)", "molecules_in_the_cell": 4, "molecules_per_nm2": 2.8, "height_Å": 3.1, "bonds_to_the_face": {"Si–O": {"for_each_molecule": 1.0, "mean_Å": 1.67}}, "share_of_the_face_hidden_from_above": 0.79, "widest_opening_from_above_Å": 3.2, "widest_opening_with_one_missing_Å": 5.1, "face's_protons_left_in_the_cell": {"O–H": 2}, "energy_of_adding_the_first_eV": {"r²SCAN+rVV10": -1.06, "rev-vdW-DF2": -0.97, "optB88-vdW": -1.11, "HSE06-D3(BJ)": -1.12, "ωB97M-V": -1.06, "spread": "0.15 eV (14%)"}, "loss_by_heat": {"equation": "C₃H₉OSi* + H* → C₃H₁₀OSi", "doubts": ["Some of these results are doubtful; see the notes after them."], "top_eV": {"r²SCAN+rVV10": 1.49, "rev-vdW-DF2": 1.39, "optB88-vdW": 1.46, "HSE06-D3(BJ)": 1.59, "ωB97M-V": 1.52, "spread": "0.20 eV (13%)"}, "reaction_energy_with_the_by_product_in_the_gas_eV": {"r²SCAN+rVV10": 2.16, "rev-vdW-DF2": 1.95, "optB88-vdW": 2.21, "HSE06-D3(BJ)": 2.31, "ωB97M-V": 2.17, "spread": "0.36 eV (17%)"}, "vibrations": "calculated and estimated", "log10_rate_per_molecule_per_second": {"r²SCAN+rVV10": [-1.4, 2.0, 4.1], "rev-vdW-DF2": [-0.4, 2.7, 4.7], "optB88-vdW": [-1.5, 2.2, 4.3], "HSE06-D3(BJ)": [-2.5, 1.3, 3.5], "ωB97M-V": [-1.7, 1.8, 3.9], "spread": [2.1, 1.4, 1.2]}, "notes_on_the_results": {"doubts": ["Its top has no imaginary vibration among the atoms that were moved, so it's very flat, or needs more of the face to move.", "A path with a saddle 0.28 eV lower was passed over, for its poorer product or its other stages.", "The step C₃H₉OSi* + H* → C₃H₁₀OSi uses up a cell's 2 remaining acidic H, so by itself it can take at most 2 of its 4 molecules, and only thins the layer.", "The layer is crowded, in that its weakest molecule gains 0.4 eV less than a lone one in r²SCAN+rVV10. Any one molecule's loss can relieve that, so a fast loss may only thin the layer."]}}, "loss_by_NH₃": {"equation": "C₃H₉Si* + NH₃ → C₃H₁₁NSi + H*", "doubts": ["Some of these results are doubtful; see the notes after them."], "top_eV": {"rev-vdW-DF2": 0.88, "optB88-vdW": 0.89, "HSE06-D3(BJ)": 0.94, "ωB97M-V": 0.94}, "reaction_energy_with_the_by_product_in_the_gas_eV": {"rev-vdW-DF2": 1.04, "optB88-vdW": 1.29, "HSE06-D3(BJ)": 1.15, "ωB97M-V": 1.1}, "vibrations": "calculated", "log10_rate_per_molecule_per_second": {"optB88-vdW": [-8.4, -6.3, -4.9], "HSE06-D3(BJ)": [-8.9, -6.7, -5.2], "ωB97M-V": [-8.9, -6.6, -5.2]}, "notes_on_the_results": {"doubts": ["The layer is crowded, in that its weakest molecule gains 0.4 eV less than a lone one in r²SCAN+rVV10. Any one molecule's loss can relieve that, so a fast loss may only thin the layer."]}}}}, "precursor_on_a_full_layer": {"TiN(100)": "It wasn't calculated, since this layer isn't shown to stay at any of these temperatures, by any of the methods.", "SiO₂": {"note": "These take the layer as given, though r²SCAN+rVV10 doesn't show it to stay at 400 or 550 °C.", "cell": "1.45 nm², with 149 atoms in the slab and its layer, 1×1 k-points and a cutoff of 540 eV", "whole_molecule": {"shortest_distances_Å": {"its Br to an inhibitor's H": 2.79}, "height_of_its_Ti_above_the_undisturbed_layer's_highest_heavy_atom_Å": 1.3, "bader_charge_of_the_bound_molecule_e": 0.02, "binding_energy_eV": {"r²SCAN+rVV10": -0.47, "rev-vdW-DF2": -0.41, "optB88-vdW": -0.66, "HSE06-D3(BJ)": -0.68, "ωB97M-V": -0.56, "spread": "0.27 eV (57%)"}, "vibrations": "estimated", "desorption": {"log10_rate_constant_per_second": {"r²SCAN+rVV10": ["at once", "at once", "at once"], "rev-vdW-DF2": ["at once", "at once", "at once"], "optB88-vdW": [11.8, 13.0, "at once"], "HSE06-D3(BJ)": [11.6, 12.8, "at once"], "ωB97M-V": [12.7, "at once", "at once"]}}}, "fastest_reaction_by_r²SCAN+rVV10_at_400_C": {"equation": "O–[C₃H₉Si]* + TiBr₄ → O–TiBr₃* + [C₃H₉Si]Br, where the inhibitor's group is in square brackets", "sort": "an attack across the Si–O bond that anchors the inhibitor", "lengths_at_its_top_Å": {"Si–O, parting": 2.43, "Si–Br, forming": 2.85, "Ti–O, forming": 1.99}, "barrier_eV": {"r²SCAN+rVV10": 1.99, "rev-vdW-DF2": 2.05, "optB88-vdW": 1.98, "HSE06-D3(BJ)": 2.03, "ωB97M-V": 1.85, "spread": "0.20 eV (10%)"}, "top_eV": {"r²SCAN+rVV10": 1.52, "rev-vdW-DF2": 1.64, "optB88-vdW": 1.32, "HSE06-D3(BJ)": 1.35, "ωB97M-V": 1.29, "spread": "0.35 eV (23%)"}, "reaction_energy_with_the_by_product_in_the_gas_eV": {"r²SCAN+rVV10": -0.16, "rev-vdW-DF2": 0.0, "optB88-vdW": -0.02, "HSE06-D3(BJ)": -0.34, "ωB97M-V": -0.29, "spread": "0.34 eV (212%)"}, "desorption_barrier_of_the_by_product_eV": "The products lie under 0.1 eV higher apart than where the path ended, which may be a strained state.", "vibrations": "estimated", "log10_prefactor_per_second_at_400_C": 12.1}, "log10_rate_of_the_fastest_reaction_per_site_per_second": {"r²SCAN+rVV10": [-16.1, -12.7, -10.5], "rev-vdW-DF2": [-17.2, -13.6, -11.2], "optB88-vdW": [-14.1, -11.2, -9.3], "HSE06-D3(BJ)": [-14.4, -11.4, -9.5], "ωB97M-V": [-13.8, -11.0, -9.1], "spread": [3.4, 2.6, 2.1]}, "other_reactions": [{"equation": "O–H* + TiBr₄ → O–TiBr₃* + HBr", "r²SCAN+rVV10": {"top_eV": 1.64, "reaction_energy_with_the_by_product_in_the_gas_eV": 0.93}}]}}, "precursor_on_a_layer_with_one_molecule_missing": {"TiN(100)": "It wasn't calculated, since this layer isn't shown to stay at any of these temperatures, by any of the methods.", "SiO₂": {"note": "These take the layer as given, though r²SCAN+rVV10 doesn't show it to stay at 400 or 550 °C.", "cell": "1.45 nm², with 137 atoms in the slab and its layer, 1×1 k-points and a cutoff of 540 eV", "whole_molecule": {"shortest_distances_Å": {"its Br to the face's Si": 3.62}, "height_of_its_Ti_above_the_undisturbed_layer's_highest_heavy_atom_Å": 0.7, "bader_charge_of_the_bound_molecule_e": 0.03, "binding_energy_eV": {"r²SCAN+rVV10": -0.5, "rev-vdW-DF2": -0.44, "optB88-vdW": -0.7, "HSE06-D3(BJ)": -0.73, "ωB97M-V": -0.59, "spread": "0.29 eV (58%)"}, "vibrations": "estimated", "desorption": {"log10_rate_constant_per_second": {"r²SCAN+rVV10": ["at once", "at once", "at once"], "rev-vdW-DF2": ["at once", "at once", "at once"], "optB88-vdW": [11.4, 12.7, "at once"], "HSE06-D3(BJ)": [11.1, 12.4, 13.2], "ωB97M-V": [12.5, "at once", "at once"]}}}, "fastest_reaction_by_r²SCAN+rVV10_at_400_C": {"equation": "O–H* + TiBr₄ → O–TiBr₃* + HBr", "sort": "exchange of its Br with the face's O–H", "lengths_at_its_top_Å": {"O–H, parting": 1.35, "H–Br, forming": 1.59, "Ti–O, forming": 1.93}, "barrier_eV": {"r²SCAN+rVV10": 0.82, "rev-vdW-DF2": 0.84, "optB88-vdW": 0.83, "HSE06-D3(BJ)": 0.87, "ωB97M-V": 0.91, "spread": "0.09 eV (11%)"}, "top_eV": {"r²SCAN+rVV10": 0.32, "rev-vdW-DF2": 0.4, "optB88-vdW": 0.13, "HSE06-D3(BJ)": 0.14, "ωB97M-V": 0.32, "spread": "0.27 eV (84%)"}, "reaction_energy_with_the_by_product_in_the_gas_eV": {"r²SCAN+rVV10": 0.24, "rev-vdW-DF2": 0.28, "optB88-vdW": 0.08, "HSE06-D3(BJ)": 0.03, "ωB97M-V": 0.05, "spread": "0.25 eV (104%)"}, "desorption_barrier_of_the_by_product_eV": {"r²SCAN+rVV10": 0.35, "rev-vdW-DF2": 0.3, "optB88-vdW": 0.38, "HSE06-D3(BJ)": 0.36, "ωB97M-V": 0.3, "spread": "0.08 eV (23%)"}, "vibrations": "calculated and from the clean face and estimated", "log10_prefactor_per_second_at_400_C": 12.8}, "log10_rate_of_the_fastest_reaction_per_site_per_second": {"r²SCAN+rVV10": [-2.9, -2.3, -1.9], "rev-vdW-DF2": [-3.7, -2.9, -2.4], "optB88-vdW": [-1.1, -0.9, -0.8], "HSE06-D3(BJ)": [-1.2, -1.0, -0.9], "ωB97M-V": [-3.0, -2.4, -2.0], "spread": [2.6, 2.0, 1.6]}, "other_reactions": [{"equation": "O–[C₃H₉Si]* + TiBr₄ → O–TiBr₃* + [C₃H₉Si]Br, where the inhibitor's group is in square brackets", "r²SCAN+rVV10": {"top_eV": 1.45, "reaction_energy_with_the_by_product_in_the_gas_eV": 0.12}}]}}, "comparison": {"about": "These are calculated steps on ideal slabs, and no forecast of whether or where a film grows, even where the methods agree. A rule that we built on such steps called 22 of 50 published cases of selective deposition rightly (44%), where always saying “no selectivity” gets 25. What follows comes from the same states as the rates above. The precursor's uptake is how often an empty site gains it for at least a second. Where the bound molecule stays that long, every collision is assumed to count, less any that a calculated saddle before that state turns back. Otherwise it's the collisions times the chance of its likeliest reaction that leaves its central atom there. It has a range where a product can fall back or carry that atom off, or where the whole molecule, if it ignored its neighbours, would fill most sites but leaves within a second, as the further step that uses that state up takes a second or no time. Where r²SCAN+rVV10 has a by-product leave within that second, its calculated exit is the further step, and gives no range. By our own criterion the inhibitor stays where a lone molecule takes the layer's form within 100 s at 100 Pa, and then can't return to the gas within a second. A form that loses an H to a metal, or an acidic one to a bare metallic nitride's N or a metal's adsorbed O (whose hop to the metal is assumed), stays instead unless it's over 0.2 eV uphill in free energy, with that H adsorbed or gone as H₂ at 0.1 Pa, and always where we lack the H's energy. The layer is then taken to be complete, unless heat removes one of its molecules, or takes one over the top of a scission on a metal (other than a β hydrogen's), within a second, which may only thin it, and the precursor then has no rate. Nor has it where a form that wouldn't last crosses such a top, or loses one of two fragments other than H, sooner than it returns to the gas. Otherwise, where no form stays the surface is taken to be clean, though a few molecules may still break there, and where only another form does, whose layer wasn't calculated, the precursor has no rate. A layer is full by our own cut-off on what a further molecule gains, and a missing molecule's site is as it was before the inhibitor came. Further bonds, cross-links and reactions of a molecule's leftover ligands are left out, and only a few sorts of loss were searched. A form that has given off a by-product is assumed not to return, though on a hydroxylated oxide it might, by taking a neighbouring OH's proton.", "the_inhibitor's_fate": {"TiN(100)": {"r²SCAN+rVV10": ["reacts too slowly to stay", "reacts too slowly to stay", "reacts too slowly to stay"], "rev-vdW-DF2": ["reacts too slowly to stay", "doesn't stay", "doesn't stay"], "optB88-vdW": ["reacts too slowly to stay", "reacts too slowly to stay", "doesn't stay"]}, "SiO₂": {"r²SCAN+rVV10": ["stays", "is thinned by heat", "is thinned by heat"], "rev-vdW-DF2": ["stays", "is thinned by heat", "is thinned by heat"], "optB88-vdW": ["stays", "is thinned by heat", "is thinned by heat"], "HSE06-D3(BJ)": ["stays", "is thinned by heat", "is thinned by heat"], "ωB97M-V": ["stays", "is thinned by heat", "is thinned by heat"]}}, "log10_of_the_precursor's_uptake_on_TiN(100)_over_that_on_SiO₂": {"without the inhibitor": {"r²SCAN+rVV10": [2.7, 3.2, 3.4], "rev-vdW-DF2": [4.0, 4.2, 4.2], "optB88-vdW": [2.7, 3.1, 3.4], "spread": [1.3, 1.1, 0.8]}}, "at_400_C": {"the inhibitor": "By r²SCAN+rVV10, on TiN(100) the inhibitor reacts too slowly to stay, and on SiO₂ it is thinned by heat. On TiN(100) the inhibitor would react in about 10^3.9 s, so a longer dose or a slightly lower barrier would leave some of it. On SiO₂ the inhibitor's own barrier is rough, as its top is no saddle. On SiO₂ heat removes a better-held molecule of the layer in very roughly 10^-2 s (C₃H₉OSi* + H* → C₃H₁₀OSi, +2.2 eV), but that uses up the acidic H, and so only thins it. What that leaves can differ from the calculated gap.", "without the inhibitor": "By r²SCAN+rVV10, on TiN(100) the precursor binds by 4.3 eV and stays, and is assumed to be taken up at every collision, which is an upper limit, as any barrier on its way in is left out. On SiO₂ the precursor is taken up by reacting (O–H* + TiBr₄ → O–TiBr₃* + HBr), at about 10^1 s⁻¹. On SiO₂ part of that reaction's way has no calculated top, so the rate may be too high. On SiO₂ that reaction may have an easier way than the one that is given, so the rate may be too low. Its calculated uptake is at least tenfold faster on TiN(100) by all 3 methods. It's over 1 s⁻¹ on both by r²SCAN+rVV10 and optB88-vdW."}}}